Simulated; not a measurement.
{"formula": "Sn3SbF9", "space_group": "Pbcm", "property": "point defect", "of": {"defect": "F vacancy", "site": ["F", "8e", 0.3847, 0.1781, 0.5605]}, "method": {"name": "r²SCAN supercell at one k-point, searched from several starting structures in PBEsol, corrected for its size, and set against HSE06's band edges", "program": "VASP 6.6.1, with our DFT code for the band edges and the permittivity, and pydefect 0.10.1 for the correction", "known_error": "Seven anion vacancies' levels were 0.6 eV from measured ones on average; formation energies were 0.5 eV off for Schottky and Frenkel pairs, nearly all in halides, and a like calculation of neutral oxygen vacancies was 0.8 eV off."}, "notes": ["The band edges are HSE06's, by our DFT code, 4.5 eV apart. Aligned by the mean electrostatic potential, HSE06's valence-band top lies 0.34 eV below r²SCAN's, and its conduction-band bottom 0.31 eV above r²SCAN's, whose gap is 3.87 eV with the supercell's settings. These values leave out spin–orbit coupling, which narrows the ground state's gap by 0.02 eV. Unless it is said below, a deep level stays put while those edges move, so its depth changes by that edge's shift.", "Only the nearest neighbours are listed, so longer bonds may be left out.", "The remaining notes are on the crystal's structure and ground state.", "The gap of a halide in r²SCAN is typically 25 to 35% too narrow, by our tests."], "caution": "Some of these results are doubtful; see the notes after them.", "values": {"stable_charges": null, "transition_levels": null, "formation_energy_with_fermi_level_at_valence_band_top_eV": null, "formation_energy_with_fermi_level_in_mid_gap_eV": null}, "structure": {"cell": {"a": 4.699, "b": 9.237, "c": 20.9}, "sites": [["Sn", "4c", 0.056, 0.25, 0], ["Sn", "8e", 0.4845, 0.5138, 0.1206], ["Sb", "4d", 0.0644, 0.7465, 0.25], ["F", "4d", 0.173, 0.4184, 0.25], ["F", "8e", 0.1979, 0.0432, 0.0519], ["F", "8e", 0.2154, 0.172, 0.1854], ["F", "8e", 0.2276, 0.6305, 0.6597], ["F", "8e", 0.3847, 0.1781, 0.5605]], "relaxed_in": "r²SCAN", "starting_structure": "a calculated one from the Materials Project"}, "ground_state": {"method": "r²SCAN", "program": "our DFT code", "energy_above_hull_meV_per_atom": 2, "magnetic_order": "none"}, "notes_on_the_results": {"notes": ["Charges from +3 to −3 were calculated, in a supercell of 104 atoms whose images lie 9.4 Å apart. There, at one mean-value k-point, away from Γ, VASP relaxed 23 defect structures with PBEsol, and then, with r²SCAN, the best at each charge that the defect held. A relaxation stops, often at its first step in the second functional, once it is predicted to gain under 4 meV more in the first or 8 meV in the second, and that gain is counted. One that runs out of steps may have up to 50 meV left. The size correction (after Kumagai and Oba) uses a static permittivity of 8 to 24 by axis. Of three sites it is on the one that is lowest at a charge of +1, by 0.05 and 0.16 eV in PBEsol. Its other charges were started only there, and on another site its levels may differ. Of the five sites that F has, only three were calculated.", "The defect's levels aren't settled, since at a charge of −3 the whole cell rearranged. Started from the same rearrangement, the perfect supercell gains nothing that matters in PBEsol, so the rearrangement is the defect's own, and reaches too far for this cell.", "The study goes on without counting those runs of the defect, so none of the numbers below is settled. As the Fermi level rises through the gap, the defect's charge goes from +1 to 0, then −1, then −3. (+1/0) lies 2.90 eV above the valence-band top and 1.62 eV below the conduction-band bottom. (0/−1) lies 3.07 eV above the valence-band top and 1.45 eV below the conduction-band bottom. (−1/−3) lies 3.48 eV above the valence-band top and 1.04 eV below the conduction-band bottom. It takes more than one electron at once (negative U), and there the charge −2 lies 0.14 eV higher. A missing state could only deepen the donor level.", "At a charge of +1, its 2 nearest Sn (at first 2.10 to 2.22 Å away) move by 0.2 to 0.6 Å outwards. At a charge of 0, with one unpaired electron and 80% of the atoms' spin on two Sn, its 2 nearest Sn (at first 2.10 to 2.22 Å away) move by 0.2 to 0.5 Å inwards. At a charge of −1, its 2 nearest Sn (at first 2.10 to 2.22 Å away) move by 0.3 to 0.6 Å inwards, and two Sn have formed a bond of 3.12 Å. At a charge of −3, one F atom nearby moves 3.4 Å, and then has 2 Sn at 2.12 to 2.32 Å and 2 F at 2.45 to 2.55 Å, and 8 atoms have between them formed 3 F–Sn bonds of 2.12 to 2.33 Å, 1 Sb–Sn bond of 3.00 Å and 1 Sn–Sn bond of 3.13 Å.", "Formation energy, not settled: 0.98 eV with the Fermi level in mid-gap (−1.28 eV at the valence-band top and −1.91 eV at the conduction-band bottom), under the conditions of growth that favour the defect most, with a chemical potential, counted from the element at 0 K, of −3.32 eV for F, in equilibrium with elemental Sb, solid Sn₃F₈ from the Materials Project and solid SnSbF₅ (structure by analogy). Where the energy is below zero, the defect would form until it had moved the Fermi level. These energies put the crystal 2 meV per atom above its competing phases of other formulas, which is within the functional's error, so it is taken as level with them, which narrows the chemical potentials' range or fixes them.", "At a charge of 0 the defect can capture a hole from the valence-band top, which frees 2.90 eV. Its luminescence isn't settled, since its levels aren't, so these numbers are only for information. The atoms then move, by 16.8 amu^½ Å in mass-weighted distance, and give 1.67 eV to phonons, so the emission peaks at 1.23 eV. Of that relaxation, 0.32 eV is the correction for the cell's size, mostly for the ions' polarisation beyond it. The motion and its forces are only those within the cell. By the forces that set off that motion, the phonons' mean energy is 31 meV, and so the Huang–Rhys factor is 54. That makes the band 0.54 eV wide at half its height in the cold, and 0.73 eV at 300 K. The two states' parabolas cross 0.22 eV up, which is the classical barrier to capture without light. Any error in HSE06's gap passes into these energies.", "At a charge of −3 at least one starting structure didn't settle, or rearranged the whole cell, and is left out.", "These further numbers aren't settled. Another state at a charge of −3 isn't counted, since the whole cell rearranged. If it is counted, then by r²SCAN's own states, at +1, 0, −1, −2 and −3, (−1/−3) lies 1.31 eV below the conduction-band bottom."]}, "run_times": {"this_property": ["Our DFT code, r²SCAN single point (52 atoms, 12 k-points): 27 s on 4 vCPUs (AMD EPYC).", "Our DFT code, r²SCAN single point (52 atoms, 40 k-points): 27 s on 16 vCPUs (AMD EPYC).", "Our DFT code, HSE06 single point (52 atoms, 8 k-points): 2.8 min on 32 vCPUs (AMD EPYC).", "Our DFT code, r²SCAN single point with band energies (52 atoms, 24 k-points, bands at 4 k-points): 25 s on 16 vCPUs (AMD EPYC).", "Our DFT code, r²SCAN DFPT Γ-point phonons, permittivity and Born charges with their ground state (52 atoms, 12 k-points, further k-points of its own for the field's response): 5.7 min on 16 vCPUs (AMD EPYC).", "pydefect, finite-size charge corrections, 29 runs: 2 to 4 s each on 4 vCPUs, summing to 76 s.", "Its runs, timed or not, include those on the perfect crystal, and any on an element, but not those behind its hull of competing phases."]}}